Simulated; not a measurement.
{"material": "Pm-3m FeCo(110) on Cmc2₁ MoP₂(111)", "family": "joints between two conductors", "design": {"substrate": "MoP2", "film": "FeCo", "fit": 1}, "method": "One abrupt interface between two stoichiometric slabs in vacuum, at 0 K, with the film strained to the substrate. Indices are on the axes of each space group's standard setting. Each crystal was relaxed beforehand in r²SCAN+rVV10 in VASP. The learned potential PET-MAD ranked its faces and endings, and with D3 chose the arrangement, and but for magnetic metals and some other magnets set the film's thinning and inner displacements and each slab's far face, which DFT holds as they are. r²SCAN+rVV10 in our DFT code (PAW, 480 eV, dipole correction) relaxed up to 6 Å on each side of the interface, and the same atoms of each slab alone, for up to three pairs of endings. The values are those of the pair with the highest work of separation less the cost of its two cuts, which is the potential's less what the bare slabs gain in DFT.", "check_against_measurements": {"summary": "The works were compared with published values for 30 pairs. The 6 pairs of solid elements, whose values rest on estimated surface energies, were 0.27 J/m² off (root mean square), but the 24 of a metal on a carbide, nitride or boride, mostly measured as liquid drops and then raised by 28% (the median by which the solid metals' calculated surface energies exceed their liquids' measured surface tensions), were 1.3 J/m² too high on average, and their differences hardly beat predicting none (1.15 against 1.26 J/m²). The work functions of 41 faces, nearly all of elements, were 0.31 eV off, and 0.11 eV too low on average. Works between other compounds, and the distance, are unchecked. About a fifth of the library was added after this comparison: most of its magnets, ordered alloys and semimetals, every crystal of over 24 atoms, and those with Pr, Nd or a noble gas.", "properties": {"work of separation": {"bar": "missed, with an error in a change of 1.18 J/m², against a bar of 0.45 and 1.44 for predicting no change", "least_change_taken_as_resolved": "1.45 J/m²"}, "contact potential": {"bar": "missed, with an error in a change of 0.41 eV, against a bar of 0.30 and 0.82 for predicting no change", "least_change_taken_as_resolved": "0.45 eV"}}}, "warnings": ["Nothing tests how far the two crystals would react in time, or whether this interface could be grown. Other faces, endings or oxygen contents can give very different values."], "substrate": {"formula": "MoP2", "space_group": "Cmc2_1", "lattice_lengths_A": [3.156, 11.183, 4.99], "face": "(111)", "cells_in_the_ending": 1, "outer_planes_before_relaxing": "MoP₂, P at 0.5 Å, Mo at 1.0 Å, P at 1.4 Å", "on_the_relaxed_bare_face": "each element's outermost atom lies at a depth of 0.0 Å for P and 0.3 Å for Mo", "bare_work_function_eV": 4.87}, "film": {"formula": "FeCo", "space_group": "Pm-3m", "lattice_lengths_A": [2.828, 2.828, 2.828], "face": "(110)", "cells_in_the_ending": 1, "outer_planes_before_relaxing": "FeCo, FeCo at 2.0 Å", "on_the_relaxed_bare_face": "each element's outermost atom lies at a depth of 0.0 Å for Fe and 0.1 Å for Co", "note": "The lattice lengths are the unstrained crystal's, and the bare levels the strained film's.", "bare_work_function_eV": 4.98}, "fit": "6 cells of FeCo(110) on 2 of MoP₂(111), with [1-10] along [11-2], in 67.9 Å² and 132 atoms; the film is strained by +4.5% and −4.3% in the plane and −0.1% along its normal", "values": {"work_of_separation_J_per_m2": 3.36, "shortest_distance_across_A": 2.22, "contact_potential_eV": 0.11}, "standard_errors": {}, "definitions": {"work_of_separation_J_per_m2": "The energy to part the interface into two relaxed slabs, with the film still strained.", "shortest_distance_across_A": "The shortest distance between an atom of the substrate and one of the film.", "contact_potential_eV": "The film's work function less the substrate's, on the bare faces that join."}, "search": ["the learned potential PET-MAD, with D3's dispersion, relaxed 32 placings, and has a work of separation of 4.01 J/m² for this one", "MoP₂ ends, before relaxing and in one cell of its face, in MoP₂, P at 0.5 Å, Mo at 1.0 Å, P at 1.4 Å", "FeCo ends, before relaxing and in one cell of its face, in FeCo, FeCo at 2.0 Å", "the potential has no spin, and was given Cr in place of Fe and Ni in place of Co", "in the search, ferromagnetic FeCo kept its bulk's structure throughout"], "other_endings": [], "bonding": "shortest distance across 2.22 Å (Co–P, the film's atom first); contacts within 1.17 times their covalent radii and 0.7 Å of both atoms' shortest: Co–P 10.3 per nm² at 2.22–2.67 Å, Fe–P 11.8 per nm² at 2.24–2.78 Å, Fe–Mo 7.4 per nm² at 2.44–2.94 Å, Co–Mo 2.9 per nm² at 2.66–2.67 Å", "structure": {"cell_A": [[-4.953, 5.842, 0.0], [-6.667, -5.842, 0.0], [0.0, 0.0, 38.4]], "symbols": "P Mo P P Mo P P Mo P P Mo P P Mo P P Mo P P Mo P P Mo P P Mo P P Mo P P Mo P P Mo P P Mo P P Mo P P Mo P P Mo P P Mo P P Mo P P Mo P P Mo P Fe Co Fe Co Fe Co Fe Co Fe Co Fe Co Fe Co Fe Co Fe Co Fe Co Fe Co Fe Co Fe Co Fe Co Fe Co Fe Co Fe Co Fe Co Fe Co Fe Co Fe Co Fe Co Fe Co Fe Co Fe Co Fe Co Fe Co Fe Co Fe Co Fe Co Fe Co Fe Co Fe Co Fe Co Fe Co Fe Co", "substrate_atoms": 60, "positions_from_the_learned_potential_A": [[-2.8, 1.03, 7.47], [-9.35, -2.58, 8.03], [-7.25, -1.36, 8.31], [-10.13, -0.28, 8.37], [-7.38, -4.93, 8.71], [-4.97, 2.86, 8.75], [-8.72, -3.34, 10.09], [-8.54, -0.88, 10.42], [-0.54, 0.14, 10.95], [-3.48, 1.33, 11.2], [-6.52, -3.31, 11.22], [-4.08, 4.42, 11.42], [-7.84, -1.75, 12.62], [-1.86, 0.7, 12.99], [-5.49, 1.74, 13.56], [-2.59, 2.95, 13.78], [-4.8, 4.12, 13.8], [-4.08, 0.19, 14.03], [-6.96, -0.17, 15.22], [-7.66, -3.56, 15.57], [-4.62, 3.32, 16.13], [-8.37, -1.3, 16.4], [-10.62, -0.14, 16.37], [-3.2, 1.75, 16.5], [-6.99, -4.38, 17.82], [-6.83, -1.97, 18.22], [-10.56, -0.88, 18.73], [-1.85, 0.3, 18.85], [-3.92, 1.55, 18.81], [-9.07, -2.41, 18.99], [-8.61, 1.03, 7.47], [-3.54, -2.58, 8.03], [-6.39, 4.48, 8.31], [-4.32, -0.28, 8.37], [-6.52, 0.91, 8.71], [-5.83, -2.98, 8.75], [-7.87, 2.5, 10.09], [-2.73, -0.88, 10.42], [-6.34, 0.14, 10.95], [-9.29, 1.33, 11.2], [-5.67, 2.53, 11.22], [-4.94, -1.42, 11.42], [-2.03, -1.75, 12.62], [-7.67, 0.7, 12.99], [-6.35, -4.1, 13.56], [-3.44, -2.89, 13.78], [-5.66, -1.73, 13.8], [-9.89, 0.19, 14.03], [-1.18, -0.17, 15.2], [-6.81, 2.28, 15.58], [-5.48, -2.5, 16.18], [-2.61, -1.31, 16.36], [-4.8, -0.15, 16.42], [-9.01, 1.75, 16.56], [-6.12, 1.46, 17.83], [-6.02, 3.9, 18.1], [-4.71, -0.88, 19.05], [-7.52, 0.3, 19.18], [-9.74, 1.42, 18.83], [-3.12, -2.63, 19.15], [-7.22, -4.71, 30.93], [-5.38, 4.54, 30.93], [-10.94, -0.33, 28.93], [-1.67, 0.16, 28.93], [-7.22, -4.71, 26.94], [-5.38, 4.54, 26.94], [-10.94, -0.33, 24.94], [-1.67, 0.16, 24.94], [-7.22, -4.71, 22.94], [-5.38, 4.54, 22.94], [-10.94, -0.33, 20.94], [-1.67, 0.16, 20.94], [-9.7, -1.79, 30.93], [-2.91, 1.62, 30.93], [-8.46, -3.25, 28.93], [-4.14, 3.08, 28.93], [-9.7, -1.79, 26.94], [-2.91, 1.62, 26.94], [-8.46, -3.25, 24.94], [-4.14, 3.08, 24.94], [-9.7, -1.79, 22.94], [-2.91, 1.62, 22.94], [-8.46, -3.25, 20.94], [-4.14, 3.08, 20.94], [-2.78, -0.82, 30.93], [-7.6, 2.59, 30.93], [-6.49, 3.56, 28.93], [-3.89, -1.79, 28.93], [-2.78, -0.82, 26.94], [-7.6, 2.59, 26.94], [-6.49, 3.56, 24.94], [-3.89, -1.79, 24.94], [-2.78, -0.82, 22.94], [-7.6, 2.59, 22.94], [-6.49, 3.56, 20.94], [-3.89, -1.79, 20.94], [-5.25, 2.1, 30.93], [-5.13, -0.33, 30.93], [-4.02, 0.64, 28.93], [-6.37, 1.13, 28.93], [-5.25, 2.1, 26.94], [-5.13, -0.33, 26.94], [-4.02, 0.64, 24.94], [-6.37, 1.13, 24.94], [-5.25, 2.1, 22.94], [-5.13, -0.33, 22.94], [-4.02, 0.64, 20.94], [-6.37, 1.13, 20.94], [-5.0, -2.76, 30.93], [-9.83, 0.64, 30.93], [-8.72, 1.62, 28.93], [-6.11, -3.74, 28.93], [-5.0, -2.76, 26.94], [-9.83, 0.64, 26.94], [-8.72, 1.62, 24.94], [-6.11, -3.74, 24.94], [-5.0, -2.76, 22.94], [-9.83, 0.64, 22.94], [-8.72, 1.62, 20.94], [-6.11, -3.74, 20.94], [-7.48, 0.16, 30.93], [-7.35, -2.28, 30.93], [-6.24, -1.3, 28.93], [-8.59, -0.82, 28.93], [-7.48, 0.16, 26.94], [-7.35, -2.28, 26.94], [-6.24, -1.3, 24.94], [-8.59, -0.82, 24.94], [-7.48, 0.16, 22.94], [-7.35, -2.28, 22.94], [-6.24, -1.3, 20.94], [-8.59, -0.82, 20.94]], "relaxed_positions_A": [[-2.8, 1.03, 7.47], [-9.35, -2.58, 8.03], [-7.25, -1.36, 8.31], [-10.13, -0.28, 8.37], [-7.38, -4.93, 8.71], [-4.97, 2.86, 8.75], [-8.72, -3.34, 10.09], [-8.54, -0.88, 10.42], [-0.54, 0.14, 10.95], [-3.48, 1.33, 11.2], [-6.52, -3.31, 11.22], [-4.08, 4.42, 11.42], [-7.84, -1.75, 12.62], [-1.86, 0.7, 12.99], [-5.49, 1.74, 13.56], [-2.59, 2.95, 13.78], [-4.8, 4.12, 13.8], [-4.08, 0.19, 14.03], [-6.98, -0.17, 15.21], [-7.67, -3.57, 15.58], [-4.64, 3.31, 16.15], [-8.38, -1.32, 16.38], [-10.63, -0.16, 16.37], [-3.22, 1.72, 16.56], [-6.98, -4.4, 17.86], [-6.82, -2.01, 18.21], [-10.51, -0.91, 18.71], [-1.83, 0.27, 18.87], [-3.93, 1.47, 18.88], [-9.08, -2.46, 19.0], [-8.61, 1.03, 7.47], [-3.54, -2.58, 8.03], [-6.39, 4.48, 8.31], [-4.32, -0.28, 8.37], [-6.52, 0.91, 8.71], [-5.83, -2.98, 8.75], [-7.87, 2.5, 10.09], [-2.73, -0.88, 10.42], [-6.34, 0.14, 10.95], [-9.29, 1.33, 11.2], [-5.67, 2.53, 11.22], [-4.94, -1.42, 11.42], [-2.03, -1.75, 12.62], [-7.67, 0.7, 12.99], [-6.35, -4.1, 13.56], [-3.44, -2.89, 13.78], [-5.66, -1.73, 13.8], [-9.89, 0.19, 14.03], [-1.18, -0.18, 15.21], [-6.81, 2.27, 15.58], [-5.5, -2.51, 16.18], [-2.6, -1.33, 16.37], [-4.82, -0.16, 16.41], [-9.03, 1.74, 16.56], [-6.1, 1.46, 17.85], [-5.99, 3.88, 18.15], [-4.67, -0.92, 19.02], [-7.55, 0.3, 19.05], [-9.74, 1.38, 18.85], [-3.2, -2.56, 19.16], [-7.22, -4.71, 30.96], [-5.38, 4.54, 30.96], [-10.94, -0.33, 28.96], [-1.67, 0.15, 28.96], [-7.22, -4.71, 26.96], [-5.38, 4.54, 26.96], [-10.94, -0.33, 24.97], [-1.66, 0.17, 24.99], [-7.21, -4.7, 22.98], [-5.39, 4.54, 22.97], [-11.03, -0.28, 20.91], [-1.7, 0.15, 21.09], [-9.7, -1.79, 30.96], [-2.91, 1.62, 30.96], [-8.46, -3.25, 28.96], [-4.14, 3.08, 28.96], [-9.7, -1.79, 26.96], [-2.91, 1.62, 26.96], [-8.46, -3.24, 24.97], [-4.14, 3.08, 24.97], [-9.7, -1.78, 22.94], [-2.9, 1.62, 23.02], [-8.41, -3.3, 20.97], [-4.16, 3.07, 20.99], [-2.78, -0.82, 30.96], [-7.6, 2.59, 30.96], [-6.49, 3.56, 28.96], [-3.89, -1.79, 28.96], [-2.78, -0.82, 26.96], [-7.6, 2.59, 26.96], [-6.48, 3.57, 24.99], [-3.89, -1.8, 25.0], [-2.78, -0.82, 23.06], [-7.58, 2.6, 23.03], [-6.5, 3.54, 20.96], [-3.89, -1.79, 21.18], [-5.25, 2.1, 30.96], [-5.13, -0.33, 30.96], [-4.02, 0.64, 28.96], [-6.37, 1.13, 28.96], [-5.25, 2.1, 26.96], [-5.13, -0.33, 26.96], [-4.02, 0.65, 24.99], [-6.37, 1.13, 24.98], [-5.24, 2.12, 22.98], [-5.16, -0.35, 23.04], [-4.05, 0.55, 21.13], [-6.33, 1.12, 21.01], [-5.0, -2.77, 30.96], [-9.83, 0.64, 30.96], [-8.72, 1.62, 28.96], [-6.11, -3.74, 28.96], [-5.0, -2.77, 26.96], [-9.83, 0.64, 26.96], [-8.72, 1.61, 24.98], [-6.12, -3.74, 24.98], [-5.01, -2.78, 23.02], [-9.83, 0.64, 22.97], [-8.64, 1.65, 21.05], [-6.06, -3.68, 21.06], [-7.48, 0.15, 30.96], [-7.35, -2.28, 30.96], [-6.24, -1.31, 28.96], [-8.59, -0.82, 28.96], [-7.48, 0.15, 26.96], [-7.35, -2.28, 26.96], [-6.25, -1.31, 24.99], [-8.6, -0.82, 24.97], [-7.48, 0.15, 22.97], [-7.35, -2.26, 22.97], [-6.22, -1.29, 20.9], [-8.62, -0.81, 20.94]], "largest_force_eV_per_A": 0.078}, "run_times": ["structure search with the learned potential PET-MAD and D3 (132 atoms): 183 s on 16 vCPUs (AMD EPYC).", "r²SCAN+rVV10 relaxation of a slab in our DFT code (132 atoms): 3,601 s on 16 vCPUs (Intel Xeon).", "r²SCAN+rVV10 single point of a slab in our DFT code (132 atoms): 1,356 s on 60 vCPUs (AMD EPYC).", "r²SCAN+rVV10 relaxation of a slab in our DFT code, 2 runs (60 to 72 atoms): 46 to 199 s each on 16 vCPUs (AMD EPYC, Intel Xeon).", "r²SCAN+rVV10 single point of a slab in our DFT code, 2 runs (60 to 72 atoms): 42 to 114 s each on 16 vCPUs (Intel Xeon)."]}